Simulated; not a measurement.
{"formula": "Sc3Mg2Al", "space_group": "P4/mmm", "property": "plasma frequency and Fermi velocity", "method": {"name": "r²SCAN", "program": "The DFT code and BoltzTraP2 26.3.1", "known_error": "In our tests on 28 metals, its plasma frequencies missed the measured ones by 13% in the median and were mostly too high, most of all in the magnets Fe and FeSn, at 1.7 and 2.6 times the measured."}, "notes": ["BoltzTraP2 interpolated the bands from 6669 irreducible k-points. The sums over the Fermi surface are at 300 K, without spin–orbit coupling. The plasma frequency is Drude's, unscreened. All electrons are taken to have one mean free path λ, which isn't calculated. Correlations that make electrons heavier are left out.", "These are the figures of the magnetic order that is given, and can change much with that order."], "caution": "The crystal's structure or ground state is in some doubt; see the notes after the results.", "values": {"plasma_frequency_eV": 3.04, "rms_fermi_velocity_1e5_m_per_s": 3.59, "resistivity_times_mean_free_path_1e-16_ohm_m2": 20.7, "lowest_plasma_frequency_eV": 2.75, "highest_plasma_frequency_eV": 3.17, "resistivity_times_mean_free_path_along_best_axis_1e-16_ohm_m2": 18.3, "resistivity_times_mean_free_path_along_worst_axis_1e-16_ohm_m2": 27.9, "spin_polarisation_of_current_percent": -7}, "structure": {"cell": {"a": 3.481, "c": 10.805}, "sites": [["Sc", "1a", 0, 0, 0], ["Sc", "2g", 0, 0, 0.3478], ["Mg", "2h", 0.5, 0.5, 0.1726], ["Al", "1d", 0.5, 0.5, 0.5]], "relaxed_in": "r²SCAN", "starting_structure": "a calculated one from the Alexandria database"}, "ground_state": {"method": "r²SCAN", "program": "dft", "energy_above_hull_meV_per_atom": 19, "magnetic_order": "ferromagnetic", "kind_of_order_is_decided_in_this_method": false}, "notes_on_the_results": {"notes": ["The plasma frequency is 3.17 eV in the ab plane and 2.75 along c, with a root mean square of 3.04.", "The resistivity times λ is 18.3 × 10⁻¹⁶ Ω m² in the ab plane and 27.9 along c, with a harmonic mean of 20.7.", "The mean plasma frequency is 2.07 eV for the majority spin and 2.22 eV for the minority spin, which add in squares. In these sums the two spins have 0.31 and 0.28 states per eV and atom, with root-mean-square velocities of 3.38 and 3.80 × 10⁵ m/s. With one relaxation time, the current's spin polarisation is 7%, in favour of the minority spin.", "The remaining notes are on the crystal's structure and ground state.", "The magnetic order is undecided, since the lowest states are too close to rank with confidence. DFT often gives a metal weak moments that the real one lacks, so this one's may not be real."]}, "run_times": {"this_property": ["r²SCAN single point with band energies, 16 runs (6 atoms, 784 k-points, spin-polarised): from 11 s (bands at 162 k-points) to 36 s (bands at 1,334 k-points) on 16 vCPUs (AMD EPYC), summing to 4.8 min.", "BoltzTraP2, band interpolation and Boltzmann transport, 5 runs (6 atoms): from 5 s (10 bands, 72 irreducible k-points) to 62 s (13 bands, 2,464 irreducible k-points) on 4 vCPUs (AMD EPYC), summing to 97 s.", "BoltzTraP2, band interpolation and Boltzmann transport (6 atoms, 13 bands, 6,669 irreducible k-points): 4.2 min on 32 vCPUs (AMD EPYC).", "Together these used 3.6 vCPU-hours."]}}